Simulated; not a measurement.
{"formula": "HgGaI", "space_group": "P3m1", "property": "relaxed structure and formation energy", "method": {"name": "r²SCAN+rVV10", "program": "our DFT code"}, "notes": ["A learned potential took the relaxation's first steps, and DFT finished it. No distortion of lower symmetry was looked for, except any that an order of spins or orbitals brings, so the crystal may be unstable against one.", "The values with spin–orbit coupling rest on a further run, with no atom moved. All the others leave it out. In our tests on six compounds, our DFT code and VASP differed by 0.01 eV per atom on average in the coupling's effect on the formation energy.", "The hull is built from a list of measured and predicted phases of these elements, in the same method. Most of those were relaxed by a learned potential and then loosely by DFT, which in a few left the potential's cell as it was.", "The states at the Fermi level are averaged over about 0.1 eV.", "The formation energy is relative to solid Hg, α-Ga and solid I₂.", "Our list of phases has no other structure of this formula, so none was compared."], "structure": {"cell": {"a": 4.534, "c": 5.255}, "sites": [["Hg", "1a", 0, 0, 0], ["Ga", "1b", "1/3", "2/3", 0.2361], ["I", "1c", "2/3", "1/3", 0.5573]], "relaxed_in": "r²SCAN+rVV10", "before_relaxation": {"source": "a calculated one from the Alexandria database", "space_group": "P3m1", "cell": {"a": 4.643, "c": 5.653}, "sites": [["Hg", "1a", 0, 0, 0], ["Ga", "1b", "1/3", "2/3", 0.2606], ["I", "1c", "2/3", "1/3", 0.5445]]}}, "values": {"formation_energy_eV_per_atom": -0.157, "energy_above_hull_meV_per_atom": 92, "cohesive_energy_eV_per_atom": 1.9, "band_gap_eV": 0.0, "states_at_fermi_level_per_eV_per_atom": 0.03, "unenhanced_sommerfeld_coefficient_mJ_per_K2_per_mol_of_atoms": 0.07, "density_g_per_cm3": 7.05, "volume_Å3_per_atom": 31.18, "magnetic_order": "none", "formation_energy_with_spin_orbit_eV_per_atom": -0.139, "band_gap_with_spin_orbit_eV": 0.0, "states_at_fermi_level_with_spin_orbit_per_eV_per_atom": 0.05, "dimensions_of_bonding": 3, "is_polar": true, "nearest_neighbours_Å": {"Hg–Ga": 2.9, "Ga–I": 3.11}, "neighbours": {"Hg": "3 Ga at 2.90 Å and 3 I at 3.50 Å [3 more I at 3.93 Å]", "Ga": "3 Hg at 2.90 Å and 3 I at 3.11 Å", "I": "3 Ga at 3.11 Å and 3 Hg at 3.50 Å [IGa₃Hg₃ octahedron, angles 81 to 93°]"}, "lowest_mixture_of_other_formulas": [{"formula": "GaI2", "space_group": "C2/m", "share_of_atoms": 0.5, "formation_energy_eV_per_atom": -0.499, "structure_is_by_analogy": true}, {"formula": "Hg", "share_of_atoms": 0.333}, {"formula": "Ga", "share_of_atoms": 0.167}], "energy_above_that_mixture_meV_per_atom": 92}, "notes_on_the_results": {"notes": ["Through its 3 I, Hg shares edges with 3 Ga, and corners with 6 Hg (Hg–I–Hg 81°) and 3 Ga. Through its 3 I, Ga shares edges with 3 Hg, and corners with 3 Hg and 6 Ga (Ga–I–Ga 93°).", "The GaI₂ in the mixture lies 15 meV per atom below a measured form, which is in space group R3c (COD 1537330).", "No lower state came from starting with parallel spins.", "It has no gap, as the valence and conduction bands overlap, by at least 0.25 eV.", "With spin–orbit coupling it has no gap, as the valence and conduction bands overlap by at least 0.54 eV. Without it there is none, as they overlap by at least 0.25 eV. The two overlaps come from different k-points, so a change in them needn't all be the coupling's."], "on_the_method": {"known_error": "On compounds with a large volume per atom in our tests, it missed measured formation enthalpies by 0.06 eV per atom and volumes by 1.7% on average. Its competing phases and elements may have used any of our builds. Put on one zero, their energies agreed within 0.13 meV per atom in nine of ten, but about one magnetic run in fifty ended in another state."}}, "run_times": {"relaxation_and_ground_state": ["The learned potential PET-MAD, first guess at the structure, which DFT may not use (3 atoms): 12 s on 4 vCPUs (AMD EPYC).", "Our DFT code, r²SCAN+rVV10 single point, 4 runs (3 atoms): from 11 s (448 k-points, light settings) to 18 s (448 k-points, spin-polarised, light settings) on 4 vCPUs (Intel Xeon), summing to 57 s.", "Our DFT code, r²SCAN+rVV10 relaxation, 2 runs (3 atoms): 31 s (525 k-points, 7 steps) and 31 s (448 k-points, 5 steps) on 4 vCPUs (Intel Xeon).", "Our DFT code, r²SCAN+rVV10 relaxation (3 atoms, 2,250 k-points, 4 steps): 25 s on 16 vCPUs (Intel Xeon).", "Our DFT code, r²SCAN+rVV10 single point with band energies, 2 runs (3 atoms, 486 k-points): 16 s (bands at 6 k-points) and 37 s (bands at 250 k-points) on 4 vCPUs (Intel Xeon).", "Our DFT code, r²SCAN+rVV10 single point with band energies (3 atoms, 486 k-points, bands at 887 k-points): 18 s on 16 vCPUs (Intel Xeon).", "Our DFT code, r²SCAN+rVV10 single point with density of states (3 atoms, 1,859 k-points): 33 s on 4 vCPUs (Intel Xeon).", "Our DFT code, r²SCAN+rVV10+SOC single point with density of states (3 atoms, 1,859 k-points): 34 s on 16 vCPUs (Intel Xeon).", "Our DFT code, r²SCAN+rVV10+SOC single point with band energies (3 atoms, 1,859 k-points, bands at 10 k-points): 23 s on 16 vCPUs (Intel Xeon).", "Together these used 41 vCPU-minutes."]}}